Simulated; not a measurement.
{"step": "COH* → CO* + H*", "face": "D0₂₃-ZrAl₃(110)", "about": "Part of a network of reactions for the thermal atomic layer deposition of ZrAl3 on itself. The slab was cut from the crystal at rev-vdW-DF2's lattice (a = 4.007, c = 17.296 Å), and is 8.6 Å thick, with its lowest 57% of atoms held and Al outermost. In rev-vdW-DF2 it had the lowest surface energy of 26 endings of 5 low-index faces that aren't polar, each in its smallest cell, at chemical potentials midway between those of the film's equilibria with its two neighbouring solids. In rev-vdW-DF2's tests of this slab with Cl, CO and an adatom, a finer k-mesh than the energies' moved an energy of adsorption by up to 0.03 eV (1.9%), a wider cell (where the site was the same) by 0.01 eV (0.7%), and more held layers by 0.05 eV (3.6%), where the percentages are of those energies' mean size. The film is taken to be this form of the crystal, though it may grow in another, or be amorphous.", "method": "Plane-wave PAW DFT in our DFT code. rev-vdW-DF2 made the structures and vibrations, from starts that learned potentials proposed, and r²SCAN+rVV10, optB88-vdW and RPBE are single points on those structures. optB88-vdW is close kin to rev-vdW-DF2, so their agreement shows little, and RPBE has no dispersion, so it binds large fragments too weakly. A star marks what is adsorbed. Each fragment is alone in its cell on a clean face, where a film that grows is crowded and rough. Energies are electronic, with no zero-point energy unless they say so. The slab is Al66Zr18, with its lowest 48 atoms held, in a cell of 1.47 nm² by 25 Å, with a dipole correction. Its k-mesh is 2×2 shifted for structures and 3×3 shifted for energies, which are extrapolated from a Gaussian smearing of 0.2 eV. Each energy had a search for lower electronic states. rev-vdW-DF2's also tested for a magnet, and the other methods have spin only where it found one. Wavenumbers are with the slab held still, so by the reduced mass the stretch of a bond to one of its atoms is too low, by up to about half where that atom is much the lighter. Reactants and products are each at their lowest found, and apart, from runs that aren't among those timed here. Atoms count as bonded within 1.22 times the sum of their covalent radii plus 0.1 Å, and hollows of different stacking aren't told apart.", "search": "The learned potential PET-MAD began 18 scans and 40 guesses with the bonds half made, and refined the lowest, which it also tried at 24 other places. Another learned potential climbed from 32 copies of the lowest tops. DFT tried 3 of the lowest paths, and a lower one may exist. Moves between sites and conformers are taken to be faster than the step. One calculator jumped between all these structures, which is the likely cause of any warning on its trajectory's energy.", "known_errors": ["Against 15 barriers of small molecules on Ru, Rh, Ir and NiAl, derived from measurements (three are those of functionals that match molecular beams, one of them RPBE), the mean absolute error was 0.41 eV (46% of the mean size) in rev-vdW-DF2, 0.50 (55%) in r²SCAN+rVV10, 0.35 (39%) in optB88-vdW and 0.16 (18%) in RPBE. On average rev-vdW-DF2 put the 7 from the gas 0.56 eV (77%) too low, the 5 splittings on the surface 0.29 eV (31%) too low and the 3 recombinations 0.28 eV (22%) too high. In rev-vdW-DF2, 29 differences between them of over 0.2 eV (0.87 on average) were 58% off, and 86% had the right sign. So rev-vdW-DF2 missed our pass mark (0.2 eV and 25%, with differences under 50% off and 85% right in sign). RPBE met it. Trends between faces are barely tested. No measured case had a halogen, a precursor or a large ligand, or was on Mo or a silicide.", "A random 162 steps were searched again on PET-MAD alone, about three times as hard and from another seed. In rev-vdW-DF2 its top was over 0.1 eV lower (about 14% of a typical barrier) in 24, and that much higher in 11. Only 10 of the lower ones were converged saddles that lead to the products, and those were at most 0.5 eV lower.", "As a test of the program alone, VASP made r²SCAN+rVV10 single points on the same structures for 1099 steps of smaller fragments without spin. Its barriers differed from our DFT code's by a mean 0.004 eV (0.6% of their mean size), and by at most 0.03."], "outcome": "The top is a saddle that was converged on DFT's forces, with a negative curvature along its mode. DFT relaxations from its two sides gave the structures before and after it. Those could stop at 0.05 eV/Å, so either may be a shelf and no true minimum.", "top_above_the_reactants_eV": {"rev-vdW-DF2": 0.52, "r²SCAN+rVV10": 0.63, "optB88-vdW": 0.52, "RPBE": 0.54, "range": "0.11 eV, 20% of their mean size (0.11 eV without RPBE)"}, "reaction_energy_eV": {"rev-vdW-DF2": -0.93, "r²SCAN+rVV10": -0.91, "optB88-vdW": -0.94, "RPBE": -1.16, "range": "0.25 eV, 25% of their mean size (0.03 eV without RPBE)", "signs": "agree"}, "rates": {"about": "By transition-state theory, at kT/h over the highest in free energy of the top and the two sides, with no tunnelling, diffusion or count of equivalent paths. Where two fragments meet, a constant is per site, and is to be multiplied by both coverages. The adsorbate's atoms vibrate harmonically on a rigid slab, with imaginary modes and those under 50 cm⁻¹ raised to that, which understates the entropy of what is loosely bound.", "°C": [200, 300, 400], "forward": {"rev-vdW-DF2_zero_point_change_to_the_top_eV": -0.18, "rev-vdW-DF2_prefactor_over_the_top_at_300_°C_per_s": "8.9e+12", "log10_rate_constant_per_s": {"rev-vdW-DF2": [9.2, 9.9, 10.4], "r²SCAN+rVV10": [8.1, 9.0, 9.6], "optB88-vdW": [9.3, 10.0, 10.5], "RPBE": [9.0, 9.7, 10.3], "range": [1.2, 1.0, 0.9], "range_without_RPBE": [1.2, 1.0, 0.9]}}, "backward": {"rev-vdW-DF2_zero_point_change_to_the_top_eV": -0.06, "rev-vdW-DF2_prefactor_over_the_top_at_300_°C_per_s": "1.0e+12", "log10_rate_constant_per_s": {"rev-vdW-DF2": [-2.9, -0.3, 1.6], "r²SCAN+rVV10": [-3.8, -1.0, 0.9], "optB88-vdW": [-2.9, -0.3, 1.5], "RPBE": [-5.5, -2.5, -0.3], "range": [2.6, 2.2, 1.9], "range_without_RPBE": [0.9, 0.7, 0.7]}}}, "in_rev-vdW-DF2": {"apart": {"COH*": "C to 3 Al and 1 Zr; O to 1 Al", "CO*": "C to 1 Zr", "H*": "H to 2 Al"}, "along_the_path": {"before": {"eV_against_the_top_on_the_structures_mesh": -0.48, "parting_O2–H3_Å": 0.99, "bonded": "C to 2 Al and 1 Zr; O to 1 Zr"}, "top": {"eV_against_the_top_on_the_structures_mesh": 0.0, "parting_O2–H3_Å": 1.38, "bonded": "C to 2 Al and 1 Zr; O to 1 Zr; H to 1 Al and 1 Zr"}, "after": {"eV_against_the_top_on_the_structures_mesh": -0.73, "parting_O2–H3_Å": 2.29, "bonded": "C to 2 Al and 1 Zr; O to 1 Al and 1 Zr; H to 2 Al and 1 Zr"}}, "at_the_top": {"bonds_to_the_slab_Å": {"C1–Al(s)": [1.96, 2.0], "C1–Zr(s)": [2.44], "O2–Zr(s)": [2.47], "H3–Al(s)": [1.86], "H3–Zr(s)": [2.29]}, "own_bonds_Å": {"C1–O2": 1.32}, "bader_charge_e": -2.21, "bader_charges_e": {"C1": -0.87, "O2": -1.03, "H3": -0.3}, "work_function_eV": {"clean": 4.21, "with_it": 4.35}, "d_band_centre_of_the_bonded_atoms_when_clean_eV": 1.24, "largest_move_of_a_slab_atom_Å": 0.28, "wavenumbers_cm-1": "1074i 208 231 333 397 532 763 940 1228", "structure_Å": "C1 0.00 0.00 0.57; O2 -0.91 0.81 1.08; H3 -0.69 2.08 0.60; Zr(s) -1.06 0.99 -1.38; Al(s) 1.76 0.50 -0.14; Al(s) -0.53 -1.76 -0.21; Al(s) -1.55 3.62 0.02"}}, "run_times": ["a search for a fragment's poses with the learned potential PET-MAD (87 atoms): 204 s on 16 vCPUs (AMD EPYC).", "a search for a step's saddles with the learned potential PET-MAD (87 atoms): 915 s on 16 vCPUs (AMD EPYC).", "rev-vdW-DF2 search for a saddle and its ends in our DFT code, with the learned potential PET-MAD choosing the steps, 2 runs (87 atoms): 357 to 780 s each on 16 vCPUs (AMD EPYC, Intel Xeon).", "rev-vdW-DF2 relaxation of a slab in our DFT code (84 atoms): 34 s on 16 vCPUs (Intel Xeon).", "rev-vdW-DF2 single point on a slab in our DFT code, with a search for lower electronic states, 3 runs (84 to 87 atoms): 63 to 312 s each on 16 vCPUs (AMD EPYC, Intel Xeon).", "r²SCAN+rVV10 single point on a slab in our DFT code, with a search for lower electronic states, 2 runs (84 to 87 atoms): 99 to 110 s each on 16 vCPUs (AMD EPYC).", "optB88-vdW single point on a slab in our DFT code, with a search for lower electronic states, 2 runs (84 to 87 atoms): 37 to 56 s each on 16 vCPUs (AMD EPYC).", "RPBE single point on a slab in our DFT code, with a search for lower electronic states, 2 runs (84 to 87 atoms): 31 to 40 s each on 16 vCPUs (AMD EPYC, Intel Xeon).", "searches for saddles and their ends with a learned potential, and not DFT (87 atoms): 20 s on one shared H100.", "rev-vdW-DF2 force constants of an adsorbate by finite differences in our DFT code (87 atoms): 403 s on 16 vCPUs (Intel Xeon)."]}